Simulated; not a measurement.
{"formula": "MgV2O6", "space_group": "Pbcn", "property": "point defect", "of": {"defect": "Ni on Mg's site"}, "method": {"name": "r²SCAN supercell at one k-point, searched from several starting structures in PBEsol, corrected for its size, and set against HSE06's band edges", "program": "VASP 6.6.1, with our DFT code for the band edges and the permittivity, and pydefect 0.10.1 for the correction", "known_error": "Twenty-nine levels of Ti to Cu, nearly all in tetrahedral semiconductors, were 0.2 eV from measured ones on average, but both in gaps of over 3.5 eV were 0.8 too high; formation energies were 0.5 eV off for Schottky and Frenkel pairs, nearly all in halides, and a like calculation of neutral oxygen vacancies was 0.8 eV off."}, "notes": ["Charges from +2 to −2 were calculated, in a supercell of 144 atoms whose images lie 11.1 Å apart. There, at one mean-value k-point, away from Γ, VASP relaxed 23 defect structures with PBEsol, and then, with r²SCAN, the best at each charge that the defect held. A relaxation stops, often at its first step in the second functional, once it is predicted to gain under 4 meV more in the first or 8 meV in the second, and that gain is counted. One that runs out of steps may have up to 50 meV left. The size correction (after Kumagai and Oba) uses a static permittivity of 17 to 29 by axis.", "Where Ni has a partly filled d or f shell, its levels are less sure, since r²SCAN misplaces such a shell.", "The remaining notes are on the crystal's structure and ground state.", "A real form can lie above another if it is made at high pressure or temperature. DFT can also misrank two forms, as r²SCAN puts rutile above anatase, and hcp Co above bcc.", "In our tests on thirteen oxides of pentavalent V, the gap in r²SCAN was from 13% narrower than the measured one to 30% wider, and more often wider."], "caution": "Some of these results are doubtful; see the notes after them.", "values": {"host_band_gap_eV": 3.56, "stable_charges": [2, 1, 0, -1], "further_charges_may_be_stable": true, "transition_levels": [{"charges": "+2/+1", "above_valence_band_eV": 0.81, "below_conduction_band_eV": 2.75}, {"charges": "+1/0", "above_valence_band_eV": 0.97, "below_conduction_band_eV": 2.6}, {"charges": "0/-1", "above_valence_band_eV": null, "below_conduction_band_eV": null}], "formation_energy_with_fermi_level_at_valence_band_top_eV": {"+2": -1.67, "+1": -0.86, "0": 0.1, "-1": null}, "formation_energy_with_fermi_level_in_mid_gap_eV": 0.1, "growth_for_these_energies": {"favours_the_defect": "most", "chemical_potentials_from_elements_at_0_K_eV": {"Ni": -1.77, "Mg": -5.54}, "in_equilibrium_with": ["the phases into which the crystal would decompose, in its place", "solid NiV₂O₆ from the Materials Project"]}, "unpaired_electrons": {"+2": 0, "+1": 1, "0": 2, "-1": 1}, "capture_of_a_carrier": {"charge_before": 1, "captures": "electron", "zero_phonon_line_eV": 2.6, "relaxation_energy_eV": 0.59, "mean_phonon_energy_meV": 84, "huang_rhys_factor": 7.1, "classical_barrier_to_nonradiative_capture_eV": 1.7, "emission_peak_if_radiative_eV": 2.0, "emission_width_at_300_K_eV": 0.54}}, "structure": {"cell": {"a": 13.548, "b": 5.57, "c": 4.8}, "sites": [["Mg", "4c", 0, 0.1825, 0.25], ["V", "8d", 0.1624, 0.3154, 0.7452], ["O", "8d", 0.0837, 0.1219, 0.6022], ["O", "8d", 0.0986, 0.401, 0.0476], ["O", "8d", 0.2464, 0.3617, 0.4021]], "relaxed_in": "r²SCAN", "starting_structure": "a calculated one from the Materials Project"}, "ground_state": {"method": "r²SCAN", "program": "our DFT code", "energy_above_hull_meV_per_atom": 21, "magnetic_order": "none"}, "notes_on_the_results": {"notes": ["Aligned by the mean electrostatic potential, HSE06's valence-band top lies 0.63 eV below r²SCAN's, and its conduction-band bottom 0.49 eV above r²SCAN's, whose gap is 2.45 eV with the supercell's settings. Unless it is said below, a deep level stays put while those edges move, so its depth changes by that edge's shift.", "It isn't clear whether one of its orbitals shifts with a band edge from r²SCAN to HSE06, which leaves its level (−1/−2) unsettled.", "At a charge of 0, with two unpaired electrons and 80% of the atoms' spin on one Ni, it has 6 O at 1.99 to 2.05 Å, where Mg had 6 O at 2.05 to 2.16 Å. At a charge of −1, with one unpaired electron and 53% of the atoms' spin on one Ni, it has 6 O at 1.98 to 2.06 Å, where Mg had 6 O at 2.05 to 2.16 Å. At a charge of +1, with one unpaired electron and 69% of the atoms' spin on one Ni, it has 6 O at 1.87 to 2.02 Å, where Mg had 6 O at 2.05 to 2.16 Å. At a charge of +2, it has 6 O at 1.88 to 1.95 Å, where Mg had 6 O at 2.05 to 2.16 Å. At a charge of −2, it has 6 O at 1.96 to 2.05 Å, where Mg had 6 O at 2.05 to 2.16 Å.", "These energies put the crystal 8 meV per atom above its competing phases of other formulas, which is within the functional's error, so it is taken as level with them, which narrows the chemical potentials' range or fixes them.", "At a charge of +1 the defect can capture an electron from the conduction-band bottom, which frees 2.60 eV. The atoms then move, by 1.0 amu^½ Å in mass-weighted distance, and give 0.59 eV to phonons, so the emission peaks at 2.00 eV. Of that relaxation, 0.18 eV is the correction for the cell's size, mostly for the ions' polarisation beyond it. The motion and its forces are only those within the cell. By the forces that set off that motion, the phonons' mean energy is 84 meV, and so the Huang–Rhys factor is 7.1. That makes the band 0.52 eV wide at half its height in the cold, and 0.54 eV at 300 K. The two states' parabolas cross 1.7 eV up, which is the classical barrier to capture without light. Any error in HSE06's gap passes into these energies. Stiff modes rule the phonons' mean energy, so the Huang–Rhys factor is a lower bound. This isn't the light of a transition within Ni's own d or f shells, which wasn't calculated. The electron is taken from its band's edge, though by this method it first traps itself in this crystal, by 0.48 eV, which would lower the zero-phonon line by as much. In our tests in GaN, this method's emission peaks were 0.15 to 0.9 eV too low.", "At a charge of −2, but for the move of the conduction-band bottom to HSE06's, electrons are bound hardly more deeply than in the perfect crystal, if at all, and may lie on the host. So that charge isn't counted. Whether a charge more negative than −1 is stable isn't known, since that turns on an energy that this method can't give.", "These numbers aren't settled, and are only for information. With the Fermi level at the valence-band top, the formation energy came out at 3.11 eV at a charge of −1 and 6.62 eV at −2. Counted from the valence-band top, the runs put the level (0/−1) at 3.01 eV and the level (−1/−2) at 3.51 eV.", "O₂ is taken as no richer than at 1000 K and 1 bar, and all else is at 0 K. With the Fermi level less than 0.86 eV above the valence-band top its energy is below zero, so it would form until it had pushed the Fermi level back.", "The charge +1 is stable by only 0.08 eV, which is within this method's error, so it may not be stable at all. An electron that might trap itself beside it wasn't sought. Only the nearest neighbours are listed, so longer bonds may be left out. In such a compound of V, HSE06's gap may be too wide as well as too narrow, and the levels' depths err with it. The edges' error also passes into the formation energies of charged states, and of those with a shallow or localised carrier.", "The remaining notes are on the crystal's structure and ground state.", "The crystal lies 21 meV per atom above another structure of this formula, one built by analogy with a form of NiV₂O₆, in space group C2/c.", "Another structure of this formula, a measured one (COD 1522587) in space group C2/m, lies 8 meV per atom below the crystal."]}, "run_times": {"this_property": ["Our DFT code, r²SCAN single point (36 atoms, 24 k-points): 20 s on 4 vCPUs (AMD EPYC).", "Our DFT code, HSE06 single point with band energies (36 atoms, 24 k-points, bands at 2 k-points): 2.7 min on 16 vCPUs (AMD EPYC).", "Our DFT code, r²SCAN single point with band energies (36 atoms, 64 k-points, bands at 4 k-points): 12 s on 16 vCPUs (AMD EPYC).", "Our DFT code, r²SCAN DFPT Γ-point phonons, permittivity and Born charges with their ground state (36 atoms, 40 k-points, further k-points of its own for the field's response): 2.1 min on 16 vCPUs (AMD EPYC).", "pydefect, finite-size charge corrections, 28 runs: 2 to 4 s each on 4 vCPUs (AMD EPYC), summing to 79 s.", "Its runs, timed or not, include those on the perfect crystal, and any on an element, but not those behind its hull of competing phases."]}}